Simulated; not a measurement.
{"formula": "RuInSn2", "space_group": "Cmcm", "property": "optical response and colour of a metal", "method": {"name": "r²SCAN", "program": "dft", "known_error": "In our tests on 21 metals, its reflectance near 633 nm missed the measured one by 4 percentage points in the median, but by 19 to 28 in copper, TiN and AuAl₂, and in an earlier test by 38 in VN."}, "notes": ["The spectrum is that of independent particles, without local fields or spin–orbit coupling. The free electrons' damping isn't calculated, but taken as 0.1 eV. The transitions between bands are smeared by 0.1 eV, and their lifetimes, which would smooth peaks and dips, are left out.", "A reflectance is a flat surface's at normal incidence, and the colour is that of its mirror reflection in daylight. They and ε are means over polarisations. The film is free-standing and has that mean ε, and the sunlight is AM1.5G. The sphere is far smaller than the wavelength, and a value for a range is a mean over photon energy. The dip is the lowest clear local minimum from 390 to 750 nm, and its place is only rough.", "The lowest plasmon is taken as the first energy at which ε₁ rises through zero with an ε₂ under 2, or under 5 if that zero is sharp. The strongest peak of energy loss can lie far higher. Over 8 eV ε₁ often grazes zero, so the plasmon can be many eV wide, and another zero could have counted. Its energy hasn't been tested against measurement.", "The remaining notes are on the crystal's structure and ground state.", "r²SCAN puts grey tin, the reference for Sn, about 0.1 eV per atom too far below white tin, the metal (against the real difference in Mehl et al., arXiv:2010.07168). So a metal's formation energy can be about 0.1 eV too high for each Sn atom, as our fit to measured intermetallics also finds, with a wide scatter. That changes its energy above the hull only where elemental Sn is a competing phase."], "values": {"unscreened_plasma_energy_of_free_electrons_eV": 3.26, "least_unscreened_plasma_energy_over_polarisations_eV": 2.35, "polarisation_of_plasmon_and_onset": "along c", "lowest_plasmon_eV": 14.7, "interband_onset_eV": null, "reflectance_percent": {"450 nm": 51, "550 nm": 51, "633 nm": 49, "650 nm": 49}, "permittivity_at_633_nm": {"ε1": 13, "ε2": 22}, "dip_in_reflectance": {"wavelength_nm": 650, "reflectance_percent": 49}, "interband_ε2": {"0.5 eV": 25, "0.75 eV": 21, "1 eV": 25, "1.25 eV": 21, "1.5 eV": 22, "2 eV": 22, "3 eV": 25, "5 eV": 12}, "colour_CIELAB": {"L*": 77, "a*": -1, "b*": -1, "C*": 2}, "sunlight_absorbed_by_an_opaque_piece_percent": 48, "daylight_through_a_10_nm_film_percent": 18, "width_of_hyperbolic_range_eV": 0.0, "absorption_of_a_small_sphere_in_water_um2_per_um3": {"400 to 700 nm": 8.5, "700 to 1350 nm": 4.1}, "mean_interband_ε2_from_800_to_2500_nm": 22}, "structure": {"cell": {"a": 4.039, "b": 9.761, "c": 8.522}, "sites": [["Ru", "4c", 0, 0.2194, 0.25], ["In", "4c", 0, 0.934, 0.25], ["Sn", "8f", 0, 0.3566, 0.5473]], "relaxed_in": "r²SCAN", "starting_structure": "a calculated one from the Alexandria database"}, "ground_state": {"method": "r²SCAN", "program": "dft", "energy_above_hull_meV_per_atom": 74, "magnetic_order": "none"}, "notes_on_the_results": {"notes": ["The free electrons' plasma energy is 3.26 eV (3.6 along a, 2.4 along b and 3.7 along c). The plasmon is given for light polarised along c, where the crystal conducts best. That polarisation's ε₁ first rises through zero at 0.57 eV, but with an ε₂ of 26 that is too damped to count as a plasmon. The lowest zero that is sharp, or has little loss, is the plasmon at 14.70 eV.", "Up to 8 eV, the mean ε₂ of the transitions between bands has local peaks of 26 at 1.0 eV and 25 at 3.0 eV. For light polarised along c, the ε₂ of the transitions between bands is already over 1 at 0.3 eV, the lowest energy that is looked at, so no onset is given. A clear window, in which it stays under 1 just above the plasmon, is looked for only where the plasmon lies under 5 eV.", "At 633 nm, by axis, ε is 10 + 23i along a, 18 + 30i along b and 11 + 13i along c. Depending on the polarisation, it reflects 51% along a, 55% along b and 41% along c, a contrast of 14 points.", "The absorption of a small sphere of it in water has no strong, clear peak between 0.5 and 5 eV, but rises to 39 μm² per μm³ by 5 eV. The sphere's plasmon needs ε₁ near −3.5 and a small ε₂.", "From 3.18 eV to 4.17 eV, ε₁ is negative for one polarisation and positive for another, and that is the widest of several such stretches. But to count as hyperbolic it has to be larger in size than ε₂ in both, and no such range is 0.05 eV wide. Within that stretch it comes nearest at 3.63 eV, where ε is −3.2 + 18i along a, 0.70 + 23i along b and 3.9 + 22i along c."]}, "run_times": {"this_property": ["r²SCAN single point with independent-particle optics (8 atoms, 432 k-points, 216-point k-mesh for the optics, 117 bands, k·p interpolation between the k-points): 81 s on 4 vCPUs (AMD EPYC)."]}}